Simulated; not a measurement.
{"formula": "La2Ni5Ga4", "space_group": "Fmmm", "property": "electric field gradients and quadrupole couplings", "method": {"name": "r²SCAN", "program": "our DFT code", "known_error": "In our tests on 74 crystals, none a known magnet or with a U, 83 quadrupole couplings lay typically 10% from the measured ones, but small ones can be far off, and in four salts with nearly degenerate d orbitals Fe's Mössbauer splittings were mostly 1.6 to 3 times too large."}, "notes": ["The gradients are for atoms at rest. Vzz is the tensor's principal value of largest size. A coupling is the size of eQVzz/h, for the isotope's tabulated quadrupole moment Q (Stone, IAEA, INDC(NDS)-0833, 2021). A site's number counts its element's sites in the structure's order.", "The gradients are those of the magnetic state, whose order, uneven filling of the orbitals or slight distortion can give a site a gradient or an asymmetry that the structure's symmetry forbids. Where it makes a site's atoms differ, the largest is given. An NQR line leaves out the hyperfine field of that order, which would split it."], "caution": "Some of these results are doubtful; see the notes after them.", "structure": {"cell": {"a": 5.416, "b": 9.463, "c": 14.42}, "sites": [["La", "8i", 0, 0, 0.363], ["Ni", "4a", 0, 0, 0], ["Ni", "8e", 0.25, 0.25, 0], ["Ni", "8f", 0.25, 0.25, 0.25], ["Ga", "16m", 0, 0.1619, 0.1267]], "relaxed_in": "r²SCAN", "starting_structure": "a calculated one from the Alexandria database"}, "values": {"sites": {"La": {"Vzz_1e21_V_per_m2": -8.5, "asymmetry": 0.71, "isotope": "139La", "quadrupole_coupling_size_MHz": 42.4, "highest_NQR_line_MHz": 8.58}, "Ni1": {"Vzz_1e21_V_per_m2": -1.01, "asymmetry": 0.28, "isotope": "61Ni", "quadrupole_coupling_size_MHz": 3.97, "highest_NQR_line_MHz": 2.01}, "Ni2": {"Vzz_1e21_V_per_m2": -0.25, "asymmetry": 0.08, "isotope": "61Ni", "quadrupole_coupling_size_MHz": 0.977, "highest_NQR_line_MHz": 0.489}, "Ni3": {"Vzz_1e21_V_per_m2": 1.86, "asymmetry": 0.38, "isotope": "61Ni", "quadrupole_coupling_size_MHz": 7.27, "highest_NQR_line_MHz": 3.72}, "Ga": {"Vzz_1e21_V_per_m2": -8.27, "asymmetry": 0.3, "Vzz_axis": "at 22° to its shortest bond (to Ni)", "isotope": "69Ga", "quadrupole_coupling_size_MHz": 34.2, "highest_NQR_line_MHz": 17.4}}}, "ground_state": {"method": "r²SCAN", "program": "our DFT code", "energy_above_hull_meV_per_atom": 39, "magnetic_order": "ferromagnetic", "kind_of_order_is_decided_in_this_method": false}, "notes_on_the_results": {"notes": ["By Löwdin's projections, Ga's p orbital along the axis of Vzz holds 0.94 electrons, and the two across it 0.77 each on average. These counts move charge from anions to cations, so they compare only between sites with like neighbours, and to about 0.03 electron. In our tests an imbalance of under 0.2 electron followed the gradient poorly.", "The gradient at Ni1, Ni2 and Ni3 is less sure than the known error says. In our repeats of gradients over 0.3 × 10²¹ V/m² that passed our other checks, our DFT code's and VASP's sizes differed by over a quarter at 17 of 48 sites of Ni and 12 of 44 of Ir, against 4% of all others.", "At La, Ni1, Ni2 and Ni3, a coarser mesh of k-points may change the gradient by up to a quarter, or by 0.04 × 10²¹ V/m² where it is small.", "The remaining notes are on the crystal's structure and ground state.", "The magnetic order is undecided, since the lowest states are too close to rank with confidence. DFT often gives a metal weak moments that the real one lacks, so this one's may not be real."]}, "run_times": {"this_property": ["Our DFT code, r²SCAN single point with electric field gradients, 2 runs (11 atoms, spin-polarised): 55 s (480 k-points) and 98 s (1,152 k-points) on 16 vCPUs (AMD EPYC).", "Our DFT code, r²SCAN single point (11 atoms, 480 k-points, spin-polarised): 79 s on 16 vCPUs (AMD EPYC).", "Together these used 62 vCPU-minutes."]}}